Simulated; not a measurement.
{"formula": "Cs2GeCl6", "space_group": "Fm-3m", "property": "point defect", "of": {"defect": "F on Cl's site"}, "method": {"name": "HSE06 supercell at one k-point, with the atoms held where r²SCAN+rVV10 left them after a search in PBEsol, and corrected for its size", "program": "VASP 6.6.1, with our DFT code for the band gap and the permittivities, and pydefect 0.10.1 for the correction"}, "notes": ["Charges from +2 to −2 were calculated, in a supercell of 54 atoms whose images lie 12.4 Å apart. There, at one mean-value k-point, away from Γ, VASP relaxed 17 defect structures with PBEsol, and then, with r²SCAN+rVV10, the best at each charge that the defect held. A relaxation stops, often at its first step in the second functional, once it is predicted to gain under 4 meV more in the first or 8 meV in the second, and that gain is counted. One that runs out of steps may have up to 50 meV left. The size correction (after Kumagai and Oba) uses a static permittivity of 5.0.", "An electron that might trap itself beside it wasn't sought.", "The remaining notes are on the crystal's structure and ground state.", "The gap of a halide in r²SCAN+rVV10 is typically 25 to 35% too narrow, by our tests."], "caution": "Some of these results are doubtful; see the notes after them.", "values": {"stable_charges": null, "transition_levels": null}, "structure": {"cell": {"a": 10.147}, "sites": [["Cs", "8c", 0.25, 0.25, 0.25], ["Ge", "4a", 0, 0, 0], ["Cl", "24e", 0.2281, 0, 0]], "relaxed_in": "r²SCAN+rVV10", "starting_structure": "a measured one from the Crystallography Open Database"}, "ground_state": {"method": "r²SCAN+rVV10", "program": "our DFT code", "energy_above_hull_meV_per_atom": 0, "magnetic_order": "none"}, "notes_on_the_results": {"notes": ["VASP then ran HSE06 on three of the defect's structures and on the perfect cell, with the atoms held. Those are the states that were stable in r²SCAN or might become so, and the hybrid hasn't tested any other charge. The valence-band top is the perfect cell's highest level, moved by r²SCAN's step from its k-point to the true top, and the gap of 3.5 eV is HSE06's by our DFT code.", "Its levels in HSE06 aren't settled, since the study in r²SCAN, with self-interaction taken out, traps a hole on it, and the hybrid binds it less than that study does, and by under 0.6 eV if at all, on a structure from that study.", "Counting from the valence-band top, the study from r²SCAN+rVV10's energies, in the same gap, has (+1/0) at 0.77 eV. That study's energy at a charge of +1 isn't plain r²SCAN's, whose self-interaction tends to spread a carrier. The trapped hole's energy is taken from its orbital, as calculated in the same structure without that carrier. Not all of that study's levels are settled.", "These further numbers aren't settled. By HSE06's own states, at +1, 0 and −2, (+1/0) lies 0.11 eV inside the valence band, and the charge is 0 throughout the gap."], "on_the_method": {"known_error": "This sort of defect wasn't checked systematically, but donors' levels deeper than 0.1 eV were 0.3 eV from measured ones on average, and anion vacancies' 0.5 eV."}}, "run_times": {"this_property": ["Our DFT code, r²SCAN single point, 2 runs (9 atoms): 6 s (4×4×4 k-mesh) and 7 s (6×6×6 k-mesh) on 4 vCPUs (AMD EPYC).", "Our DFT code, r²SCAN single point with band energies, 2 runs (9 atoms, 4×4×4 k-mesh): 6 s (bands at 20 k-points) and 6 s (bands at 2 k-points) on 4 vCPUs (AMD EPYC).", "Our DFT code, HSE06 single point (9 atoms, 4×4×4 k-mesh): 11 s on 16 vCPUs (AMD EPYC).", "Our DFT code, r²SCAN single point with band energies (9 atoms, 4×4×4 k-mesh, bands at 4 k-points): 7 s on 4 vCPUs (Intel Xeon).", "Our DFT code, r²SCAN DFPT Γ-point phonons, permittivity and Born charges with their ground state (9 atoms, 4×4×4 k-mesh, further k-points of its own for the field's response): 11 s on 16 vCPUs (AMD EPYC).", "pydefect, finite-size charge corrections, 24 runs: 2 to 3 s each on 4 vCPUs (AMD EPYC), summing to 54 s.", "Its runs, timed or not, include those on the perfect crystal, and the semilocal search for the defect's structures."]}}